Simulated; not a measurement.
{"formula": "AgZn5Al", "space_group": "C2/c", "property": "plasma frequency and Fermi velocity", "method": {"name": "r²SCAN", "program": "The DFT code and BoltzTraP2 26.3.1", "known_error": "In our tests on 28 metals, its plasma frequencies missed the measured ones by 13% in the median and were mostly too high, most of all in the magnets Fe and FeSn, at 1.7 and 2.6 times the measured."}, "notes": ["BoltzTraP2 interpolated the bands from 6088 irreducible k-points. The sums over the Fermi surface are at 300 K, without spin–orbit coupling. The plasma frequency is Drude's, unscreened. All electrons are taken to have one mean free path λ, which isn't calculated. Correlations that make electrons heavier are left out."], "structure": {"cell": {"a": 8.602, "b": 10.506, "c": 5.089, "beta": 106.86}, "sites": [["Ag", "4c", 0.25, 0.25, 0], ["Zn", "4e", 0, 0.6124, 0.25], ["Zn", "8f", 0.0268, 0.1311, 0.5115], ["Zn", "8f", 0.2503, 0.0066, 0.3652], ["Al", "4e", 0, 0.3531, 0.25]], "relaxed_in": "r²SCAN", "starting_structure": "a calculated one from the Alexandria database"}, "values": {"plasma_frequency_eV": 6.04, "rms_fermi_velocity_1e5_m_per_s": 10.2, "resistivity_times_mean_free_path_1e-16_ohm_m2": 14.7, "lowest_plasma_frequency_eV": 5.89, "highest_plasma_frequency_eV": 6.22, "resistivity_times_mean_free_path_along_best_axis_1e-16_ohm_m2": 13.9, "resistivity_times_mean_free_path_along_worst_axis_1e-16_ohm_m2": 15.4}, "ground_state": {"method": "r²SCAN", "program": "dft", "energy_above_hull_meV_per_atom": 82, "magnetic_order": "none"}, "notes_on_the_results": {"notes": ["The plasma frequency is 6.22 eV along b, 5.99 at 15° from c and 5.89 at 15° from the normal to the bc plane, with a root mean square of 6.04. On their own k-mesh, these sums have 0.21 states per eV and atom at the Fermi level.", "The resistivity times λ is 13.9 × 10⁻¹⁶ Ω m² along b, 15.1 at 6° from c and 15.4 at 6° from the normal to the bc plane, with a harmonic mean of 14.7."]}, "run_times": {"this_property": ["r²SCAN single point with band energies, 13 runs (14 atoms, 216 k-points): from 14 s (bands at 97 k-points) to 79 s (bands at 1,522 k-points) on 16 vCPUs, summing to 11 min.", "BoltzTraP2, band interpolation and Boltzmann transport, 4 runs (14 atoms, 6 bands): from 7 s (97 irreducible k-points) to 27 s (2,062 irreducible k-points) on 4 vCPUs (AMD EPYC), summing to 56 s.", "BoltzTraP2, band interpolation and Boltzmann transport (14 atoms, 6 bands, 6,088 irreducible k-points): 1.7 min on 32 vCPUs (AMD EPYC).", "Together these used 3.8 vCPU-hours."]}}